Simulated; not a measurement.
{"series": "Core levels after adsorption of N2 on bare silicides and aluminides", "what_changes": "the compound", "about": "These values are gathered from the members' own records, and the series may have further members that aren't given here. A pair of members is compared in the methods that have both. The methods disagree on it if two put it in opposite orders, each by more than any stated margin, and it's otherwise too close to tell if one is within that margin. Signs are counted likewise. A percentage is null where the mean size is within the margin. Agreement between methods doesn't show that they're right.", "quantities": [{"quantity": "N 1s binding energy from the Fermi level, in eV", "methods_and_checks": ["Plane-wave PAW DFT in VASP 6.6.1, as the difference of total energies with and without a core hole, corrected on a surface for the hole's periodic images. Each functional takes the same structure, which r²SCAN+rVV10 in our DFT code relaxed, mostly from a learned potential's proposal. Each element's binding energies are tied to one measured line, so the functionals' agreement on their size shows little, and it's their changes between members that test them. The runs have a frozen core, and on our test molecules r²SCAN's 2p shifts of Al, Si, P and S were on average 6 to 7% larger than all-electron PySCF's, by up to 0.6 eV, and some metals' were off by as large a share or more. A small shift whose initial- and final-state parts nearly cancel can be off by a larger one. A member with unlike atoms of an element gives the sort that its note names. Unless the quantity names an element, that atom can be of another element from one member to the next, as the one that binds comes first. Outside metals each face has its own zero, its vacuum level, so a change of binding energy between faces includes that of their potentials, and spectra wouldn't show it as it stands. Members can differ in their site and coverage, and their own records have the known errors."], "members": [{"member": "bare C54-TiSi₂(001)", "note": "1s of N in N2, bonded to N, and to Si and 2 Ti of the surface; its sort is unchecked against measurements", "r²SCAN": 398.09, "RPBE": 398.1, "PBEsol": 398.31}, {"member": "bare CoSi₂(111), ending in a Si–Co–Si trilayer", "note": "1s of N in N2, bonded to N, and to Co of the surface; its sort is unchecked against measurements", "r²SCAN": 400.47, "RPBE": 400.27, "PBEsol": 400.47}, {"member": "bare NiSi(010), in the setting Pnma, whose b is the shortest axis", "note": "1s of N in N2, bonded to N, and to Ni of the surface; its sort is unchecked against measurements", "r²SCAN": 400.7, "RPBE": 400.45, "PBEsol": 400.64}, {"member": "bare RuAl(110)", "note": "1s of N in N2, bonded to N, and to Ru of the surface; its sort is unchecked against measurements", "r²SCAN": 400.3, "RPBE": 400.11, "PBEsol": 400.29}], "agreement": {"margin": 0.1, "all methods": {"on_each_member's_sign": {"agree": 4, "disagree": 0}, "on_each_pair's_order": {"agree": 6, "disagree": 0}}, "RPBE against r²SCAN": {"on_each_member's_sign": {"agree": 4, "disagree": 0}, "on_each_pair's_order": {"agree": 6, "disagree": 0}, "mean_difference": -0.157, "mean_absolute_difference_as_percent_of_the_mean_size": 0.0, "mean_absolute_difference_in_changes_between_members_as_percent_of_their_mean_size": 9.9}, "PBEsol against r²SCAN": {"on_each_member's_sign": {"agree": 4, "disagree": 0}, "on_each_pair's_order": {"agree": 6, "disagree": 0}, "mean_difference": 0.0375, "mean_absolute_difference_as_percent_of_the_mean_size": 0.0, "mean_absolute_difference_in_changes_between_members_as_percent_of_their_mean_size": 10.6}}}, {"quantity": "shift from free N2's N bonded to N, in eV", "methods_and_checks": ["Plane-wave PAW DFT in VASP 6.6.1, as the difference of total energies with and without a core hole, corrected on a surface for the hole's periodic images. Each functional takes the same structure, which r²SCAN+rVV10 in our DFT code relaxed, mostly from a learned potential's proposal. Each element's binding energies are tied to one measured line, so the functionals' agreement on their size shows little, and it's their changes between members that test them. The runs have a frozen core, and on our test molecules r²SCAN's 2p shifts of Al, Si, P and S were on average 6 to 7% larger than all-electron PySCF's, by up to 0.6 eV, and some metals' were off by as large a share or more. A small shift whose initial- and final-state parts nearly cancel can be off by a larger one. A member with unlike atoms of an element gives the sort that its note names. Unless the quantity names an element, that atom can be of another element from one member to the next, as the one that binds comes first. Outside metals each face has its own zero, its vacuum level, so a change of binding energy between faces includes that of their potentials, and spectra wouldn't show it as it stands. Members can differ in their site and coverage, and their own records have the known errors."], "members": [{"member": "bare C54-TiSi₂(001)", "note": "1s of N in N2, bonded to N, and to Si and 2 Ti of the surface; counted from free N2's N bonded to N; its sort is unchecked against measurements", "r²SCAN": -8.03, "RPBE": -7.91, "PBEsol": -7.72}, {"member": "bare CoSi₂(111), ending in a Si–Co–Si trilayer", "note": "1s of N in N2, bonded to N, and to Co of the surface; counted from free N2's N bonded to N; its sort is unchecked against measurements", "r²SCAN": -4.12, "RPBE": -4.35, "PBEsol": -4.22}, {"member": "bare NiSi(010), in the setting Pnma, whose b is the shortest axis", "note": "1s of N in N2, bonded to N, and to Ni of the surface; counted from free N2's N bonded to N; its sort is unchecked against measurements", "r²SCAN": -4.46, "RPBE": -4.69, "PBEsol": -4.51}, {"member": "bare RuAl(110)", "note": "1s of N in N2, bonded to N, and to Ru of the surface; counted from free N2's N bonded to N; its sort is unchecked against measurements", "r²SCAN": -4.83, "RPBE": -4.98, "PBEsol": -4.79}], "agreement": {"margin": 0.1, "all methods": {"on_each_member's_sign": {"agree": 4, "disagree": 0}, "on_each_pair's_order": {"agree": 6, "disagree": 0}}, "RPBE against r²SCAN": {"on_each_member's_sign": {"agree": 4, "disagree": 0}, "on_each_pair's_order": {"agree": 6, "disagree": 0}, "mean_difference": -0.123, "mean_absolute_difference_as_percent_of_the_mean_size": 3.4, "mean_absolute_difference_in_changes_between_members_as_percent_of_their_mean_size": 9.3}, "PBEsol against r²SCAN": {"on_each_member's_sign": {"agree": 4, "disagree": 0}, "on_each_pair's_order": {"agree": 6, "disagree": 0}, "mean_difference": 0.05, "mean_absolute_difference_as_percent_of_the_mean_size": 2.3, "mean_absolute_difference_in_changes_between_members_as_percent_of_their_mean_size": 10.9}}}, {"quantity": "shift from the substrate's own line, of a surface atom that the species has changed, in eV", "methods_and_checks": ["Plane-wave PAW DFT in VASP 6.6.1, as the difference of total energies with and without a core hole, corrected on a surface for the hole's periodic images. Each functional takes the same structure, which r²SCAN+rVV10 in our DFT code relaxed, mostly from a learned potential's proposal. Each element's binding energies are tied to one measured line, so the functionals' agreement on their size shows little, and it's their changes between members that test them. The runs have a frozen core, and on our test molecules r²SCAN's 2p shifts of Al, Si, P and S were on average 6 to 7% larger than all-electron PySCF's, by up to 0.6 eV, and some metals' were off by as large a share or more. A small shift whose initial- and final-state parts nearly cancel can be off by a larger one. A member with unlike atoms of an element gives the sort that its note names. Unless the quantity names an element, that atom can be of another element from one member to the next, as the one that binds comes first. Outside metals each face has its own zero, its vacuum level, so a change of binding energy between faces includes that of their potentials, and spectra wouldn't show it as it stands. Members can differ in their site and coverage, and their own records have the known errors."], "members": [{"member": "bare C54-TiSi₂(001)", "note": "2p3/2 of surface Ti bonded to 6 Si, and to N of the species; its sort is unchecked against measurements", "r²SCAN": 0.45, "RPBE": 0.43, "PBEsol": 0.43}, {"member": "bare CoSi₂(111), ending in a Si–Co–Si trilayer", "note": "2p3/2 of surface Co bonded to 7 Si, and to N of the species; its sort is unchecked against measurements", "r²SCAN": 0.11, "RPBE": 0.1, "PBEsol": 0.13}, {"member": "bare NiSi(010), in the setting Pnma, whose b is the shortest axis", "note": "2p3/2 of surface Ni bonded to 4 Si, and to N of the species; its sort is unchecked against measurements", "r²SCAN": -0.53, "RPBE": -0.49, "PBEsol": -0.46}, {"member": "bare RuAl(110)", "note": "3d5/2 of surface Ru bonded to 6 Al and 4 Ru, and to N of the species; its sort is unchecked against measurements", "r²SCAN": 0.43, "RPBE": 0.41, "PBEsol": 0.41}], "agreement": {"margin": 0.1, "all methods": {"on_each_member's_sign": {"agree": 3, "disagree": 0, "too_close_to_tell": 1}, "on_each_pair's_order": {"agree": 5, "disagree": 0, "too_close_to_tell": 1}}, "RPBE against r²SCAN": {"on_each_member's_sign": {"agree": 3, "disagree": 0, "too_close_to_tell": 1}, "on_each_pair's_order": {"agree": 5, "disagree": 0, "too_close_to_tell": 1}, "mean_difference": -0.0025, "mean_absolute_difference_as_percent_of_the_mean_size": 5.9, "mean_absolute_difference_in_changes_between_members_as_percent_of_their_mean_size": 5.8}, "PBEsol against r²SCAN": {"on_each_member's_sign": {"agree": 4, "disagree": 0}, "on_each_pair's_order": {"agree": 5, "disagree": 0, "too_close_to_tell": 1}, "mean_difference": 0.0125, "mean_absolute_difference_as_percent_of_the_mean_size": 8.6, "mean_absolute_difference_in_changes_between_members_as_percent_of_their_mean_size": 9.5}}}]}